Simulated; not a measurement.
{"material": "amorphous Al₇₇Y₂₃ oxide", "family": "silicate glasses and oxynitrides", "design": {"base": "Al", "second": "Y", "second_percent": 23, "third": null, "third_percent": 0, "fourth": null, "fourth_percent": 0, "nitrogen": 0}, "nominal_atomic_percent": {"Al": 30.8, "O": 60.0, "Y": 9.2}, "method": "One cell of this glass, which learned potentials quenched from the melt and DFT then relaxed. One cell's values scatter about the glass's. Springs kept the hot anions from pairing. So fast a quench leaves more disorder than a real glass has, and the composition may really crystallise or unmix. VASP then calculated the cells in r²SCAN+rVV10 at one k-point, without spin. A cell counts as relaxed if no force is over 0.15 eV/Å. A learned potential proposes how the ions follow a strain or a field, and directions in which it slides are pinned. That can leave one cell's modulus a fifth too high. The moduli are Voigt's averages, an upper bound. Neighbours are counted within 1.32 times the cation's usual distance to its three nearest anions, and their means are over the cations. The mean bond length averages each kind of bond's median. The formation energy is from the elements' crystals and molecules, whose runs had their own cutoff and k-meshes, with no correction. The electrons' responses are plain r²SCAN's. The spectrum is of independent electrons on a finer mesh, with the empty bands raised by HSE06's shift. Tauc's line is fitted where α is 30,000 to 200,000 per cm, and no gap is given where it ends well below the cells' lowest transitions. The index is at 633 nm, from ε∞ in a finite field, with that spectrum's dispersion.", "check_against_measurements": {"summary": "Against measurements on dense films and bulk glasses of oxides and oxynitrides, this method's mean error, and its root-mean-square error in a change, were: density 1% low and 5% (45 cases); Young's modulus 18% low and 21% (29 cases); index 1% high and 3% (34 cases); dielectric constant κ 3% low and 37% (76 cases); Tauc gap 13% low and 23% (31 cases, and 1 with no value). Over amorphous materials of all sorts, they were 1% high and 2% for 50 bond lengths, and 1% high and 13% for 53 coordination numbers. No formation energy or thermal conductivity was compared.", "properties": {"density": {"bar": "met", "least_change_taken_as_resolved": "12%"}, "Young's modulus": {"bar": "missed, with an error in a change of 21% (23% among films), against a bar of 11% and 64% for predicting no change", "least_change_taken_as_resolved": "26%"}, "refractive index": {"bar": "missed, with an error in a change of 4.1% among films, against a bar of 3.5% and 19% for predicting no change", "least_change_taken_as_resolved": "7%"}, "dielectric constant κ": {"bar": "missed, with an error in a change of 37% (45% among films), against a bar of 15% and 90% for predicting no change", "least_change_taken_as_resolved": "45%"}, "Tauc gap": {"bar": "missed, with an error in a change of 23%, against a bar of 9% and 39% for predicting no change", "least_change_taken_as_resolved": "26%"}, "mean bond length": {"bar": "missed, with an error in a change of 2.7% among films, against a bar of 2% and 22% for predicting no change", "least_change_taken_as_resolved": "4%"}, "mean coordination number": {"bar": "missed, with an error in a change of 13% (15% among films), against a bar of 10% and 69% for predicting no change", "least_change_taken_as_resolved": "17%"}}}, "atoms_in_the_cell": {"Al": 31, "O": 60, "Y": 9}, "density_g_per_cm3": 3.59, "youngs_modulus_gpa": 138.298, "mean_coordination": 4.925, "mean_bond_length_angstrom": 1.944, "formation_energy_ev_per_atom": -3.349, "static_dielectric_constant": 9.764, "refractive_index": 1.734, "tauc_gap_ev": 5.754, "bulk_modulus_gpa": 108.476, "shear_modulus_gpa": 53.707, "electronic_dielectric_constant": 2.951, "hse06_gap_between_levels_at_gamma_ev": 5.376, "failures": [], "structure_from_the_learned_potential": {"cubic_cell_side_angstrom": 10.646, "positions_angstrom": {"Al": [[2.029, 2.655, 8.232], [8.964, 8.609, 8.36], [9.967, 0.8, 9.053], [0.335, 6.055, 3.046], [7.545, 8.603, 2.199], [9.775, 4.432, 5.761], [4.48, 9.492, 2.602], [5.847, 7.7, 4.632], [5.878, 9.308, 0.213], [1.367, 10.16, 0.441], [7.035, 1.253, 10.242], [5.621, 8.648, 7.755], [7.859, 2.09, 7.313], [9.933, 1.789, 4.27], [4.722, 6.29, 8.96], [1.923, 0.621, 2.857], [4.681, 2.037, 3.74], [5.674, 0.913, 6.606], [6.904, 4.639, 4.227], [10.468, 7.161, 5.85], [7.411, 2.56, 2.409], [3.182, 6.724, 3.608], [0.138, 8.61, 2.965], [8.911, 0.076, 1.024], [3.537, 0.267, 8.524], [10.537, 7.253, 0.265], [2.77, 1.569, 5.661], [3.158, 8.358, 10.226], [1.33, 3.293, 3.545], [5.056, 3.178, 8.884], [7.526, 6.907, 9.9]], "O": [[6.353, 8.647, 6.031], [8.102, 4.922, 5.425], [7.369, 7.963, 3.791], [7.306, 4.375, 2.53], [5.622, 2.32, 2.241], [5.962, 5.915, 10.106], [10.34, 8.599, 4.676], [10.354, 0.1, 0.005], [7.649, 10.149, 10.563], [3.623, 2.015, 8.971], [1.699, 4.287, 8.892], [10.59, 5.479, 7.022], [4.916, 10.309, 7.584], [6.162, 9.743, 2.131], [3.815, 5.814, 2.214], [4.526, 1.26, 5.371], [1.211, 7.814, 6.761], [5.399, 0.324, 10.216], [8.128, 1.69, 1.054], [2.366, 0.679, 7.226], [9.921, 10.027, 8.021], [7.367, 0.655, 6.354], [8.3, 2.026, 3.771], [1.936, 0.382, 4.672], [8.147, 5.611, 8.77], [7.221, 8.18, 8.51], [10.306, 5.873, 4.622], [0.125, 3.282, 4.868], [4.022, 8.897, 1.044], [10.054, 7.214, 2.008], [2.572, 9.978, 9.621], [3.833, 3.782, 0.281], [3.003, 2.813, 3.996], [4.341, 8.173, 3.822], [9.255, 7.773, 9.871], [4.495, 4.659, 8.102], [4.899, 8.424, 9.454], [3.857, 0.494, 2.878], [7.018, 7.765, 0.761], [9.025, 9.625, 2.414], [6.149, 2.845, 10.209], [5.852, 5.956, 4.89], [0.109, 5.574, 10.548], [1.144, 9.808, 2.246], [2.132, 1.032, 1.038], [9.016, 7.837, 6.708], [6.033, 2.451, 7.503], [2.97, 5.877, 5.197], [0.544, 1.801, 2.972], [0.424, 2.087, 8.726], [1.57, 7.321, 3.228], [1.347, 8.253, 0.161], [9.89, 0.48, 5.388], [9.083, 3.256, 7.011], [5.708, 3.368, 4.524], [3.06, 6.653, 9.523], [8.327, 1.549, 8.951], [2.586, 3.121, 6.586], [1.13, 4.626, 2.455], [5.066, 6.974, 7.38]], "Y": [[4.313, 4.353, 5.809], [7.31, 6.351, 6.898], [4.124, 1.656, 0.7], [10.002, 4.291, 8.867], [8.314, 9.627, 5.136], [2.204, 5.108, 0.433], [2.099, 5.949, 7.4], [0.85, 9.959, 6.274], [5.492, 4.779, 1.24]]}}, "structure_relaxed_by_dft": {"cubic_cell_side_angstrom": 10.63, "positions_angstrom": {"Al": [[2.02, 2.625, 8.199], [8.962, 8.572, 8.327], [9.944, 0.783, 9.031], [0.321, 6.034, 3.026], [7.539, 8.565, 2.211], [9.753, 4.422, 5.755], [4.465, 9.466, 2.609], [5.827, 7.691, 4.645], [5.859, 9.279, 0.238], [1.353, 10.162, 0.448], [7.017, 1.236, 10.235], [5.614, 8.662, 7.732], [7.825, 2.113, 7.325], [9.916, 1.776, 4.273], [4.702, 6.344, 8.932], [1.925, 0.627, 2.861], [4.676, 2.035, 3.726], [5.66, 0.95, 6.617], [6.897, 4.646, 4.216], [10.455, 7.125, 5.847], [7.401, 2.554, 2.414], [3.175, 6.688, 3.589], [0.14, 8.595, 2.97], [8.893, 0.068, 1.04], [3.541, 0.284, 8.531], [10.522, 7.259, 0.262], [2.763, 1.562, 5.651], [3.139, 8.352, 10.221], [1.318, 3.292, 3.543], [4.993, 3.254, 8.959], [7.529, 6.908, 9.887]], "O": [[6.344, 8.666, 6.023], [8.079, 4.918, 5.43], [7.355, 7.933, 3.803], [7.319, 4.371, 2.522], [5.613, 2.322, 2.228], [5.969, 5.908, 10.024], [10.339, 8.577, 4.682], [10.325, 0.106, 0.008], [7.616, 10.108, 10.584], [3.61, 2.023, 8.961], [1.704, 4.263, 8.867], [10.58, 5.476, 6.999], [4.909, 10.313, 7.587], [6.151, 9.699, 2.149], [3.817, 5.78, 2.187], [4.518, 1.28, 5.368], [1.23, 7.781, 6.747], [5.379, 0.315, 10.221], [8.104, 1.669, 1.068], [2.369, 0.692, 7.227], [9.907, 9.993, 7.999], [7.348, 0.683, 6.349], [8.283, 2.012, 3.778], [1.945, 0.368, 4.667], [8.175, 5.615, 8.771], [7.21, 8.174, 8.494], [10.282, 5.853, 4.602], [0.118, 3.271, 4.867], [4.02, 8.854, 1.053], [10.031, 7.205, 2.0], [2.575, 9.98, 9.627], [3.919, 3.83, 0.123], [2.993, 2.793, 3.951], [4.319, 8.141, 3.82], [9.24, 7.78, 9.861], [4.465, 4.701, 8.069], [4.89, 8.4, 9.441], [3.861, 0.488, 2.874], [6.997, 7.706, 0.786], [9.014, 9.6, 2.428], [6.163, 2.83, 10.207], [5.831, 5.945, 4.879], [0.138, 5.59, 10.515], [1.142, 9.797, 2.249], [2.13, 1.05, 1.047], [8.998, 7.788, 6.696], [5.998, 2.489, 7.523], [2.963, 5.831, 5.161], [0.537, 1.794, 2.975], [0.422, 2.062, 8.704], [1.567, 7.29, 3.202], [1.34, 8.264, 0.168], [9.892, 0.467, 5.384], [9.07, 3.256, 7.014], [5.712, 3.365, 4.497], [3.039, 6.66, 9.515], [8.3, 1.514, 8.94], [2.566, 3.117, 6.556], [1.118, 4.606, 2.428], [5.021, 7.008, 7.336]], "Y": [[4.323, 4.323, 5.81], [7.28, 6.32, 6.913], [4.12, 1.674, 0.691], [10.01, 4.291, 8.855], [8.303, 9.621, 5.138], [2.219, 5.096, 0.406], [2.124, 5.917, 7.373], [0.867, 9.926, 6.267], [5.534, 4.811, 1.21]]}}, "run_times": ["melt and quench on the learned potential PET-MAD-S 1.6, 6 runs (100 atoms): 2,880 to 4,367 s each on 4 vCPUs (AMD EPYC, Intel Xeon).", "r²SCAN+rVV10 relaxation in VASP, 6 runs (100 atoms): 228 to 473 s each on 16 vCPUs (AMD EPYC, Intel Xeon).", "r²SCAN response to a field in VASP, 4 runs (100 atoms): 593 to 1,290 s each on 16 vCPUs (AMD EPYC, Intel Xeon).", "r²SCAN+rVV10 force constants in VASP, 4 runs (100 atoms): 442 to 588 s each on 16 vCPUs (AMD EPYC, Intel Xeon).", "r²SCAN+rVV10 elastic constants in VASP, 6 runs (100 atoms): 570 to 870 s each on 16 vCPUs (AMD EPYC, Intel Xeon).", "HSE06 levels in VASP, 4 runs (100 atoms): 105 to 214 s each on 16 vCPUs (AMD EPYC, Intel Xeon).", "r²SCAN optical spectrum in VASP, 4 runs (100 atoms): 358 to 546 s each on 16 vCPUs (AMD EPYC, Intel Xeon)."]}